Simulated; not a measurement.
{"formula": "Ag2CdSiTeSe3", "space_group": "Cm", "property": "point defect", "of": {"defect": "In on Cd's site"}, "method": {"name": "r²SCAN+rVV10 supercell at one k-point, searched from several starting structures in PBEsol, corrected for its size, and set against HSE06's band edges", "program": "VASP 6.6.1, with our DFT code for the band edges and the permittivity, and pydefect 0.10.1 for the correction"}, "notes": ["Charges from +1 to −1 were calculated, in a supercell of 48 atoms whose images lie 11.1 Å apart. There, at one mean-value k-point, away from Γ, VASP relaxed twelve defect structures with PBEsol, and then, with r²SCAN+rVV10, the best at each charge that the defect held. A relaxation stops, often at its first step in the second functional, once it is predicted to gain under 4 meV more in the first or 8 meV in the second, and that gain is counted. One that runs out of steps may have up to 50 meV left. The size correction (after Kumagai and Oba) uses a static permittivity of 9.7 to 11.2 by axis.", "The remaining notes are on the crystal's structure and ground state.", "r²SCAN+rVV10 puts Cu's and Ag's filled d levels too high, so such a compound's gap is typically 0.6 to 1.1 eV too narrow, and can close."], "caution": "Some of these results are doubtful; see the notes after them.", "structure": {"cell": {"a": 8.453, "b": 8.272, "c": 7.328, "beta": 124.04}, "sites": [["Ag", "4b", 0, 0.2284, 0], ["Cd", "2a", 0.4725, 0, 0.4823], ["Si", "2a", 0.965, 0, 0.4795], ["Te", "2a", 0.3234, 0, 0.7419], ["Se", "2a", 0.8543, 0, 0.7006], ["Se", "4b", 0.3675, 0.2787, 0.2518]], "relaxed_in": "r²SCAN+rVV10", "starting_structure": "a calculated one from the Open Quantum Materials Database"}, "values": {"host_band_gap_eV": 1.21, "stable_charges": [1, -1], "further_charges_may_be_stable": true, "transition_levels": [{"charges": "+1/-1", "above_valence_band_eV": 1.1, "below_conduction_band_eV": 0.11}], "formation_energy_with_fermi_level_at_valence_band_top_eV": {"+1": -0.16, "0": 0.94, "-1": 2.04}, "formation_energy_with_fermi_level_in_mid_gap_eV": 0.44, "growth_for_these_energies": {"favours_the_defect": "most", "chemical_potentials_from_elements_at_0_K_eV": {"In": -0.86, "Cd": -0.79}, "in_equilibrium_with": ["the phases into which the crystal would decompose, in its place", "solid SiSe₂ (structure by analogy)", "solid Cd₄SiSe₆ from the Materials Project", "solid InSiSe₃ (structure by analogy)"]}}, "ground_state": {"method": "r²SCAN+rVV10", "program": "our DFT code", "energy_above_hull_meV_per_atom": 62, "magnetic_order": "none"}, "notes_on_the_results": {"notes": ["Aligned by the mean electrostatic potential, HSE06's valence-band top lies 0.34 eV below r²SCAN+rVV10's, and its conduction-band bottom 0.22 eV above r²SCAN+rVV10's, whose gap is 0.65 eV with the supercell's settings. These values leave out spin–orbit coupling, which hardly changes the ground state's gap. Unless it is said below, a deep level stays put while those edges move, so its depth changes by that edge's shift.", "The level (+1/−1) takes more than one electron at once, but there the charge 0 lies 0.00 eV higher, so near that a negative U isn't shown.", "At a charge of +1, it has 3 Se at 2.66 Å and 1 Te at 2.80 Å, where Cd had 3 Se at 2.69 Å and 1 Te at 2.81 Å. At a charge of −1, it has 3 Se at 2.86 to 3.37 Å, 2 Ag at 2.99 Å and 1 Te at 3.04 Å, where Cd had 3 Se at 2.69 Å and 1 Te at 2.81 Å, and lies 1.1 Å off the site.", "These energies put the crystal 62 meV per atom above its competing phases of other formulas, so it is taken as level with them, which narrows the chemical potentials' range or fixes them.", "With the Fermi level less than 0.16 eV above the valence-band top its energy is below zero, so it would form until it had pushed the Fermi level back. No growth is in equilibrium with so unstable a crystal. Its own atoms' chemical potentials are on average 0.06 eV higher than those that are used, and one element's may be many times that, which would shift the formation energies, but not the levels.", "The level (+1/−1) lies so near the conduction-band bottom that the charge −1 may not be stable. Only the nearest neighbours are listed, so longer bonds may be left out."], "on_the_method": {"known_error": "Twenty donors' levels were 0.15 eV from measured ones on average, but the seven deeper than 0.1 eV were 0.4 off and the worst 1.4; formation energies were 0.5 eV off for Schottky and Frenkel pairs, nearly all in halides, and a like calculation of neutral oxygen vacancies was 0.8 eV off."}}, "run_times": {"this_property": ["Our DFT code, r²SCAN single point, 2 runs (8 atoms): 11 s (45 k-points) and 22 s (180 k-points) on 4 vCPUs (AMD EPYC).", "Our DFT code, r²SCAN single point with band energies (8 atoms, 120 k-points, bands at 195 k-points): 22 s on 16 vCPUs (AMD EPYC).", "Our DFT code, r²SCAN single point with band energies, 2 runs (8 atoms, 120 k-points, bands at 15 k-points): 28 to 32 s each on 4 vCPUs (Intel Xeon).", "Our DFT code, HSE06 single point with band energies (8 atoms, 75 k-points, bands at 1 k-point): 80 s on 16 vCPUs (AMD EPYC).", "Our DFT code, r²SCAN single point with band energies (8 atoms, 100 k-points, bands at 4 k-points): 17 s on 4 vCPUs (AMD EPYC).", "Our DFT code, r²SCAN DFPT Γ-point phonons, permittivity and Born charges with their ground state (8 atoms, 180 k-points, further k-points of its own for the field's response): 2.6 min on 16 vCPUs (AMD EPYC).", "pydefect, finite-size charge corrections, 15 runs: 2 to 3 s each on 4 vCPUs (AMD EPYC), summing to 34 s.", "Its runs, timed or not, include those on the perfect crystal, and any on an element, but not those behind its hull of competing phases."]}}